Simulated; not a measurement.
{"step": "acac* + NH3* → Hacac* + NH2*", "abbreviations": {"Hacac": "acetylacetone (enol), C5H8O2", "acac": "acetylacetonate, C5H7O2"}, "face": "Ir(100)", "about": "Part of a network of reactions for the thermal atomic layer deposition of Ir on itself. The slab was cut from the crystal at rev-vdW-DF2's lattice (a = 3.859 Å), and is 7.7 Å thick, with its lowest 60% of atoms held. In rev-vdW-DF2 its surface energy is 22% above that of the lowest face that was tried, (111). In rev-vdW-DF2's tests of this slab with Cl, CO and an adatom, a finer k-mesh than the energies' moved an energy of adsorption by up to 0.009 eV (0.5%), a wider cell (where the site was the same) by 0.02 eV (0.9%), and more held layers by 0.06 eV (3.3%), where the percentages are of those energies' mean size. This face is as it was cut. A real clean Ir(100) takes on a denser, nearly hexagonal top layer, which many adsorbates undo, and which wasn't calculated.", "method": "Plane-wave PAW DFT in our DFT code. rev-vdW-DF2 made the structures and vibrations, from starts that learned potentials proposed, and r²SCAN+rVV10, optB88-vdW and RPBE are single points on those structures. optB88-vdW is close kin to rev-vdW-DF2, so their agreement shows little, and RPBE has no dispersion, so it binds large fragments too weakly. A star marks what is adsorbed. Each fragment is alone in its cell on a clean face, where a film that grows is crowded and rough. Energies are electronic, with no zero-point energy unless they say so. The slab is Ir80, with its lowest 48 atoms held, in a cell of 1.19 nm² by 25 Å, with a dipole correction. Its k-mesh is 2×2 shifted for structures and 3×3 shifted for energies, which are extrapolated from a Gaussian smearing of 0.2 eV. Each energy had a search for lower electronic states. rev-vdW-DF2's also tested for a magnet, and the other methods have spin only where it found one. Wavenumbers are with the slab held still, so by the reduced mass the stretch of a bond to one of its atoms is too low, by up to about half where that atom is much the lighter. Reactants and products are each at their lowest found, and apart, from runs that aren't among those timed here. Atoms count as bonded within 1.22 times the sum of their covalent radii plus 0.1 Å, and hollows of different stacking aren't told apart.", "search": "The learned potential PET-MAD began 18 scans and 40 guesses with the bonds half made, and refined the lowest, which it also tried at 24 other places. Another learned potential climbed from 32 copies of the lowest tops. DFT tried 2 of the lowest paths, and a lower one may exist. Moves between sites and conformers are taken to be faster than the step. One calculator jumped between all these structures, which is the likely cause of any warning on its trajectory's energy.", "known_errors": ["Against 15 barriers of small molecules on Ru, Rh, Ir and NiAl, derived from measurements (three are those of functionals that match molecular beams, one of them RPBE), the mean absolute error was 0.41 eV (46% of the mean size) in rev-vdW-DF2, 0.50 (55%) in r²SCAN+rVV10, 0.35 (39%) in optB88-vdW and 0.16 (18%) in RPBE. On average rev-vdW-DF2 put the 7 from the gas 0.56 eV (77%) too low, the 5 splittings on the surface 0.29 eV (31%) too low and the 3 recombinations 0.28 eV (22%) too high. In rev-vdW-DF2, 29 differences between them of over 0.2 eV (0.87 on average) were 58% off, and 86% had the right sign. So rev-vdW-DF2 missed our pass mark (0.2 eV and 25%, with differences under 50% off and 85% right in sign). RPBE met it. Trends between faces are barely tested. No measured case had a halogen, a precursor or a large ligand, or was on Mo or a silicide.", "A random 162 steps were searched again on PET-MAD alone, about three times as hard and from another seed. In rev-vdW-DF2 its top was over 0.1 eV lower (about 14% of a typical barrier) in 24, and that much higher in 11. Only 10 of the lower ones were converged saddles that lead to the products, and those were at most 0.5 eV lower.", "As a test of the program alone, VASP made r²SCAN+rVV10 single points on the same structures for 1099 steps of smaller fragments without spin. Its barriers differed from our DFT code's by a mean 0.004 eV (0.6% of their mean size), and by at most 0.03."], "outcome": "The top is a saddle that was converged on DFT's forces, with a negative curvature along its mode. DFT relaxations from its two sides gave the structures before and after it. Those could stop at 0.05 eV/Å, so either may be a shelf and no true minimum.", "top_above_the_reactants_eV": {"rev-vdW-DF2": 0.98, "r²SCAN+rVV10": 1.01, "optB88-vdW": 0.97, "RPBE": 1.09, "range": "0.12 eV, 12% of their mean size (0.04 eV without RPBE)"}, "reaction_energy_eV": {"rev-vdW-DF2": -0.23, "r²SCAN+rVV10": -0.27, "optB88-vdW": -0.19, "RPBE": -0.02, "range": "0.25 eV, 141% of their mean size (0.08 eV without RPBE)", "signs": "too near zero to tell"}, "rates": {"about": "By transition-state theory, at kT/h over the highest in free energy of the top and the two sides, with no tunnelling, diffusion or count of equivalent paths. Where two fragments meet, a constant is per site, and is to be multiplied by both coverages. The adsorbate's atoms vibrate harmonically on a rigid slab, with imaginary modes and those under 50 cm⁻¹ raised to that, which understates the entropy of what is loosely bound.", "°C": [200, 300, 400], "forward": {"rev-vdW-DF2_zero_point_change_to_the_top_eV": -0.05, "rev-vdW-DF2_prefactor_over_the_top_at_300_°C_per_s": "5.9e+11", "log10_rate_constant_per_s": {"rev-vdW-DF2": [1.8, 3.6, 4.8], "r²SCAN+rVV10": [1.5, 3.3, 4.6], "optB88-vdW": [1.9, 3.6, 4.9], "RPBE": [0.7, 2.6, 4.0], "range": [1.2, 1.0, 0.9], "range_without_RPBE": [0.4, 0.3, 0.3]}}, "backward": {"rev-vdW-DF2_zero_point_change_to_the_top_eV": -0.05, "rev-vdW-DF2_prefactor_over_the_top_at_300_°C_per_s": "2.7e+13", "log10_rate_constant_per_s": {"rev-vdW-DF2": [1.0, 3.2, 4.8], "r²SCAN+rVV10": [0.1, 2.6, 4.3], "optB88-vdW": [1.5, 3.6, 5.2], "RPBE": [2.0, 4.1, 5.5], "range": [1.9, 1.5, 1.2], "range_without_RPBE": [1.4, 1.0, 0.9]}}}, "in_rev-vdW-DF2": {"apart": {"acac*": "C to 1 Ir (×2); O to 1 Ir (×2); C to 2 Ir", "NH3*": "N to 1 Ir", "Hacac*": "C to 1 Ir (×2); O to 1 Ir (×2); C to 2 Ir", "NH2*": "N to 2 Ir"}, "along_the_path": {"before": {"eV_against_the_top_on_the_structures_mesh": -1.03, "parting_N15–H16_Å": 1.04, "forming_O6–H16_Å": 1.86, "bonded": "C to 1 Ir (×2); O to 1 Ir (×2); C to 2 Ir; N to 1 Ir"}, "top": {"eV_against_the_top_on_the_structures_mesh": 0.0, "parting_N15–H16_Å": 2.36, "forming_O6–H16_Å": 0.99, "bonded": "C to 1 Ir (×2); O to 1 Ir (×2); C to 2 Ir; N to 1 Ir"}, "after": {"eV_against_the_top_on_the_structures_mesh": -0.7, "parting_N15–H16_Å": 3.26, "forming_O6–H16_Å": 0.98, "bonded": "C to 1 Ir (×2); O to 1 Ir (×2); C to 2 Ir; N to 2 Ir"}}, "at_the_top": {"bonds_to_the_slab_Å": {"C5–Ir(s)": [2.09], "O6–Ir(s)": [2.27], "C7–Ir(s)": [2.39, 2.43], "C9–Ir(s)": [2.18], "O14–Ir(s)": [2.01], "N15–Ir(s)": [1.99]}, "own_bonds_Å": {"C1–C5": 1.51, "C5–O6": 1.45, "C5–C7": 1.47, "C7–C9": 1.47, "C9–C10": 1.52, "C9–O14": 1.36}, "bader_charge_e": -0.66, "bader_charges_e": {"C1": 0.03, "C5": 0.33, "O6": -1.0, "C7": -0.12, "C9": 0.53, "C10": 0.03, "O14": -0.96, "N15": -1.03}, "work_function_eV": {"clean": 5.81, "with_it": 4.6}, "d_band_centre_of_the_bonded_atoms_when_clean_eV": -2.02, "largest_move_of_a_slab_atom_Å": 0.11, "wavenumbers_cm-1": "239i 87 109 132 154 175 202 210 234 250 282 293 330 366 414 424 430 455 534 541 582 641 716 734 757 824 888 926 983 998 1021 1048 1112 1145 1207 1299 1338 1350 1384 1407 1415 1416 1421 1458 2906 2914 2974 2975 3027 3031 3066 3326 3366 3485", "structure_Å": "C1 0.00 0.00 3.06; H2 -1.09 0.13 3.00; H3 0.33 0.22 4.09; H4 0.22 -1.05 2.83; C5 0.70 0.92 2.09; O6 2.13 0.77 2.18; C7 0.21 2.31 2.04; H8 -0.80 2.40 2.44; C9 0.97 3.57 2.09; C10 0.46 4.63 3.05; H11 0.85 4.41 4.06; H12 -0.64 4.65 3.08; H13 0.83 5.61 2.73; O14 2.32 3.55 2.01; N15 2.78 -2.46 1.95; H16 2.32 -0.19 2.35; H17 1.95 -2.93 2.32; H18 3.64 -2.74 2.43; Ir(s) 0.09 0.87 0.09; Ir(s) 2.90 0.91 0.05; Ir(s) 0.10 3.69 0.10; Ir(s) 2.88 3.65 0.08; Ir(s) 2.86 -1.83 0.06"}}, "run_times": ["a search for a fragment's poses with the learned potential PET-MAD (94 atoms): 1,324 s on 16 vCPUs (Intel Xeon).", "a search for a step's saddles with the learned potential PET-MAD (98 atoms): 1,354 s on 16 vCPUs (Intel Xeon).", "rev-vdW-DF2 search for a saddle and its ends in our DFT code, with the learned potential PET-MAD choosing the steps (98 atoms): 888 s on 16 vCPUs (AMD EPYC).", "rev-vdW-DF2 relaxation of a slab in our DFT code (80 atoms): 58 s on 16 vCPUs (Intel Xeon).", "rev-vdW-DF2 single point on a slab in our DFT code, with a search for lower electronic states, 3 runs (80 to 98 atoms): 29 to 657 s each on 16 vCPUs (AMD EPYC).", "r²SCAN+rVV10 single point on a slab in our DFT code, with a search for lower electronic states, 2 runs (80 to 98 atoms): 193 to 343 s each on 16 vCPUs (AMD EPYC).", "optB88-vdW single point on a slab in our DFT code, with a search for lower electronic states, 2 runs (80 to 98 atoms): 49 to 110 s each on 16 vCPUs (AMD EPYC).", "RPBE single point on a slab in our DFT code, with a search for lower electronic states, 2 runs (80 to 98 atoms): 56 to 64 s each on 16 vCPUs (AMD EPYC, Intel Xeon).", "searches for saddles and their ends with a learned potential, and not DFT (98 atoms): 40 s on one shared H100.", "rev-vdW-DF2 force constants of an adsorbate by finite differences in our DFT code, 3 runs (98 atoms): 1,127 to 2,667 s each on 16 vCPUs (AMD EPYC, Intel Xeon)."]}